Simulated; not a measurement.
{"molecule": "V(NH2)2", "what": "The cross section and rate for the ionisation of diamidovanadium by electrons, with its polarisability, in the gas", "formula": "H4N2V", "ligands": {"NH2": "amido"}, "about": "Each species is calculated as one molecule in vacuum, in its lowest form found. Molecules are chosen to fill series, and some have never been made.", "series": ["The ions of M(NH2)2, in the gas", "The ions of VX2, in the gas", "The ions of VCp₂₋ₙ(NH2)ₙ, in the gas", "The ions of V(NH2)ₙ, in the gas"], "method": {"structure": "The lowest form found of the neutral, a quartet, from starts that the learned potential OrbMol-v2 proposed. It was relaxed in ωB97X-D3(BJ), in PySCF.", "cross_section": "The binary-encounter-Bethe (BEB) model of Kim and Rudd (Phys. Rev. A 50, 3954), a formula with no fitted constant, on the binding and kinetic energies of Hartree–Fock orbitals from PySCF 2.15.1. Those are in def2-TZVP. The level with the largest share (84%) of the orbital that ωB97X-D3(BJ)'s ion lacks is moved to ωB97M-V's vertical ionisation energy, as is any that lies above that, and the others keep Hartree–Fock's energies, which are often too deep. The rates depend strongly on those levels, so they're rougher than the peak. It's the total over all the ions that a collision gives, but leaves out excitation followed by autoionisation. Orbitals of like energies are listed together. Atoms beyond Ne have that basis uncontracted, and SBKJC core potentials, after Huo and Kim (Chem. Phys. Lett. 319, 576). Ionisation from those cores is left out.", "on_G₀W₀'s_levels": "The same sum, on ωB97X-D3(BJ)'s orbitals in that basis, with their binding energies from PySCF's G₀W₀ (density-fitted, by analytic continuation), and with no level moved. Each estimates a band of the photoelectron spectrum, without spin–orbit coupling, though beyond about 20 eV a real band often breaks up into satellites. Levels that DFT puts deeper than 40 eV only keep DFT's energies, and are marked so. A level's make-up is Löwdin's, in the free atoms' orbitals. Each spin has levels of its own, which only roughly stand for the ion's multiplets.", "dipole_and_polarisability": "ωB97M-V without its VV10 term, in PySCF, with all electrons in x2c-TZVPPall and diffuse functions. The polarisability is the electronic part alone, from the dipole in small static fields."}, "checks_against_measurements": ["On 1 measured peak cross section of a transition metal's compound, BEB on Hartree–Fock's levels is off by 0.30 Å² (2.0%), but that is too few to judge. BEB on G₀W₀'s levels is off by 9.7%.", "The rates, and the cross sections away from the peak, aren't checked.", "On 23 measured first photoelectron bands of transition metals' compounds (mostly closed shells), G₀W₀ is off by a mean of 0.25 eV (2.6%) and at most 0.7 eV, which passes the limit of 5% that was set beforehand. Their deeper levels aren't checked.", "On 16 measured polarisabilities (of hydrides, halides, three metallocenes and OsO4), ωB97M-V is off by a mean of 0.31 Å³ (3.6%), which passes the limit of 6% that was set beforehand, as do its trends. It had no case like this one, so this counts as unchecked."], "doubts": ["Some of these results are doubtful; see the notes after them."], "vertical_ionisation_energy_eV": {"ωB97M-V": 7.23, "PBE0-D3(BJ)": 7.2, "r²SCAN-D4": 7.19, "B2GP-PLYP-D3(BJ)": 7.2, "CCSD(T)": 7.27}, "Hartree–Fock_orbitals_[binding_eV,kinetic_eV,electrons]": [[9.2, 69.4, 1, "moved to the ionisation energy"], [9.5, 37.4, 1], [9.8, 43.6, 1], [10.1, 39.5, 2], [11.5, 104.8, 1], [11.9, 122.1, 1], [13.0, 47.6, 1], [13.1, 64.2, 1], [14.2, 42.7, 1], [14.8, 55.3, 1], [16.3, 35.7, 4], [28.9, 50.1, 4], [50.1, 74.1, 2], [51.6, 72.8, 1], [57.4, 74.3, 3], [83.7, 40.7, 1], [89.4, 40.9, 1], [421.5, 601.9, 4]], "BEB_cross_section_Å²": {"8 eV": 0.0613, "10 eV": 0.267, "12 eV": 0.905, "15 eV": 2.0, "20 eV": 3.97, "30 eV": 6.58, "50 eV": 8.75, "70 eV": 9.3, "100 eV": 9.18, "200 eV": 7.53, "500 eV": 4.57, "1000 eV": 2.81}, "its_peak": {"eV": 78, "Å²": 9.33}, "BEB_rate_coefficient_for_Maxwellian_electrons_m³_per_s": {"kT = 2 eV": {"value": 4.8e-16, "with_the_methods'_highest_and_lowest_ionisation_energies": [4.7e-16, 4.8e-16]}, "kT = 3 eV": {"value": 2.9e-15, "with_the_methods'_highest_and_lowest_ionisation_energies": [2.9e-15, 3e-15]}, "kT = 5 eV": {"value": 1.6e-14, "with_the_methods'_highest_and_lowest_ionisation_energies": [1.6e-14, 1.6e-14]}, "kT = 10 eV": {"value": 7e-14, "with_the_methods'_highest_and_lowest_ionisation_energies": [7e-14, 7.1e-14]}}, "on_G₀W₀'s_levels": {"G₀W₀_levels_[binding_eV,kinetic_eV,electrons,make-up]": [[7.3, 74.0, 1, "55% V 3d, 37% V 4s"], [8.0, 117.9, 2, "92% V 3d"], [9.2, 43.3, 2, "90% N 2p"], [9.4, 43.2, 2, "86% N 2p"], [12.0, 51.5, 2, "75% N 2p"], [13.1, 45.2, 1, "70% N 2p"], [13.3, 51.9, 1, "64% N 2p"], [15.6, 36.0, 4, "64% N 2p, 32% H 1s"], [25.3, 51.0, 4, "62% N 2s, 30% H 1s"], [45.1, 73.6, 2, "100% V 3p", "DFT's"], [46.2, 72.7, 1, "97% V 3p", "DFT's"], [48.6, 74.0, 3, "99% V 3p", "DFT's"], [73.2, 40.4, 1, "98% V 3s", "DFT's"], [76.0, 40.7, 1, "98% V 3s", "DFT's"], [390.7, 601.4, 4, "100% N 1s", "DFT's"]], "BEB_cross_section_Å²": {"8 eV": 0.0511, "10 eV": 0.566, "12 eV": 1.41, "15 eV": 2.8, "20 eV": 5.05, "30 eV": 7.92, "50 eV": 10.2, "70 eV": 10.8, "100 eV": 10.6, "200 eV": 8.64, "500 eV": 5.22, "1000 eV": 3.21}, "its_peak": {"eV": 76, "Å²": 10.8}, "BEB_rate_coefficient_for_Maxwellian_electrons_m³_per_s": {"kT = 2 eV": 7.2e-16, "kT = 3 eV": 4.2e-15, "kT = 5 eV": 2.1e-14, "kT = 10 eV": 8.7e-14}, "agreement": "Its first level, at 7.35 eV, is 2% above ωB97M-V's vertical ionisation energy. Its peak is 16% above that on Hartree–Fock's levels, and its rate at kT = 3 eV is 42% above theirs."}, "in_ωB97M-V": {"dipole_moment_D": 0.69, "mean_polarisability_Å³": 9.49}, "atoms_in_ωB97X-D3(BJ)_Å": "V 0.000 0.000 0.000; N -0.800 1.484 0.874; H -0.290 2.280 1.241; H -1.758 1.564 1.187; N -0.114 -1.895 -0.065; H -0.113 -2.441 -0.919; H -0.337 -2.520 0.697", "notes_on_the_results": {"doubts": ["In the reference determinant of B2GP-PLYP-D3(BJ), V(NH2)2⁺ at the neutral's structure is a mixture of spins (⟨S²⟩ is 2.21, against 2.00 for a pure triplet), which makes B2GP-PLYP-D3(BJ) less sure."]}, "run_times": ["ωB97X-D3(BJ) relaxations of a neutral species, with its vibrations, and its single points in four functionals and with spin–orbit coupling, and its ions at that structure, its Hartree–Fock orbitals and its dipole in small fields, in PySCF (7 atoms): 634 s on 4 vCPUs (AMD EPYC).", "ωB97X-D3(BJ) single points of a neutral and its cation, with the neutral's Hartree–Fock orbitals and G0W0 levels, in PySCF (7 atoms): 52 s on 4 vCPUs (AMD EPYC)."]}